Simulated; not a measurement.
{"formula": "SrTiO3", "space_group": "I4/mcm", "property": "relaxed structure and formation energy", "method": {"name": "r²SCAN", "program": "dft", "known_error": "On oxides and halides in our tests, it missed measured formation enthalpies by 0.07 eV per atom and volumes by 1% on average. Its competing phases and elements may have used one too. Put on one zero, their energies agreed within 0.13 meV per atom in nine of ten, but about one magnetic run in fifty ended in another state."}, "notes": ["The hull is built from a list of measured and predicted phases of these elements, in the same method. Most of those were relaxed by a learned potential and then loosely by DFT, which in a few left the potential's cell as it was.", "In our tests the cohesive energies of 22 transition metals missed by 0.4 eV per atom on average, and a compound carries its elements' errors in proportion.", "A label such as O1 counts that element's sites, in the structure's order.", "The formation energy is relative to fcc Sr (ferromagnetic in r²SCAN, unlike the real metal; the moments lower that metal by about 8 meV per Sr atom), ω-Ti (lower in r²SCAN than its usual form) and O₂ molecules.", "The gap in r²SCAN is typically 20 to 30% too narrow, by our tests."], "caution": "Some of these results are doubtful; see the notes after them.", "structure": {"cell": {"a": 5.518, "c": 7.827}, "sites": [["Sr", "4b", 0, 0.5, 0.25], ["Ti", "4c", 0, 0, 0], ["O", "4a", 0, 0, 0.25], ["O", "8h", 0.2333, 0.7333, 0]], "relaxed_in": "r²SCAN", "before_relaxation": {"source": "a calculated one from the Materials Project", "space_group": "I4/mcm", "cell": {"a": 5.522, "c": 7.845}, "sites": [["Sr", "4b", 0, 0.5, 0.25], ["Ti", "4c", 0, 0, 0], ["O", "4a", 0, 0, 0.25], ["O", "8h", 0.229, 0.729, 0]]}}, "values": {"formation_energy_eV_per_atom": -3.454, "energy_above_hull_meV_per_atom": 0, "cohesive_energy_eV_per_atom": 6.45, "band_gap_eV": 2.31, "gap_is_direct": true, "least_direct_gap_eV": 2.31, "density_g_per_cm3": 5.11, "volume_Å3_per_atom": 11.92, "magnetic_order": "none", "dimensions_of_bonding": 3, "is_polar": false, "nearest_neighbours_Å": {"Ti–O": 1.96, "Sr–O": 2.67}, "neighbours": {"Sr": "12 O (4 at 2.67, 4 at 2.76 and 4 at 2.86 Å) [SrO₁₂ cuboctahedron]", "Ti": "6 O at 1.96 Å [TiO₆ octahedron]", "O1": "2 Ti at 1.96 Å (180° apart) and 4 Sr at 2.76 Å", "O2": "2 Ti at 1.96 Å (172° apart) and 4 Sr (2 at 2.67 and 2 at 2.86 Å)"}, "shortest_distances_of_other_pairs_Å": {"Sr–Ti": 3.38, "Sr–Sr": 3.9, "Ti–Ti": 3.9}, "lowest_mixture_of_other_formulas": [{"formula": "Sr4Ti3O10", "space_group": "I4/mmm", "share_of_atoms": 0.68, "formation_energy_eV_per_atom": -3.413, "structure_is_from": "the Materials Project"}, {"formula": "SrTi2O5", "space_group": "C2", "share_of_atoms": 0.32, "formation_energy_eV_per_atom": -3.394, "structure_is_by_analogy": true}], "energy_above_that_mixture_meV_per_atom": -47}, "measured": ["Measured at an unlisted temperature, in space group Pm-3m: a = 3.905 Å (Longo et al., Physical Chemistry Chemical Physics, 2010; COD 7212245). The relaxed volume is 0.1% larger. The relaxed crystal is less symmetric than the measured one: its cell's shape differs by strains of up to 0.2%, and its atoms are displaced by up to 0.13 Å. The measured crystal has half as many atoms in its primitive cell.", "The measured enthalpy of formation is −3.463 eV per atom, at room temperature, for the crystal whose published structure has space group Pm-3m (quoted by Friedrich et al., arXiv:1811.08952, 2018).", "The measured band gap is 3.25 eV, at an unstated temperature, for the crystal whose published structure has space group Pm-3m (quoted by Ricca and Aschauer, arXiv:2202.01073, 2022).", "The measured least direct gap is 3.77 eV, at 300 K, by spectroscopic ellipsometry, on a single crystal, for the crystal whose published structure has space group Pm-3m (Rössle et al., arXiv:1309.1245, 2013).", "The measured zero-point shift of the gap is −336 meV, from extrapolating the gap's dependence on temperature, for the crystal whose published structure has space group Pm-3m (quoted by Miglio et al., arXiv:2011.12765, 2020).", "The measured positron lifetime in the perfect crystal is 149 ps, corrected for trapping at vacancies by a simple model, at room temperature, by positron annihilation lifetime spectroscopy, on a Nb-doped single crystal, for the crystal whose published structure has space group Pm-3m (Mackie et al., arXiv:0810.4264, 2008).", "The measured positron lifetime in a vacancy of Ti is about 181 ps, for a Ti vacancy, by the paper's assignment, by positron annihilation lifetime spectroscopy, on a single crystal, for the crystal whose published structure has space group Pm-3m (quoted by Keeble et al., arXiv:0906.5558, 2009).", "The measured bulk modulus is 177 GPa, by resonant ultrasound spectroscopy, on a single crystal, for the crystal whose published structure has space group Pm-3m (Theuss et al., arXiv:2303.03473, 2023).", "The measured isotropic shear modulus is 112.8 GPa, at room temperature, by pulse-echo ultrasonics, on a polycrystal, for the crystal whose published structure has space group Pm-3m (Carpenter et al., American Mineralogist, 2007).", "The measured isotropic Young's modulus is 285 GPa, at room temperature, for the crystal whose published structure has space group Pm-3m (quoted by Cordero et al., arXiv:2212.11564, 2022).", "The measured melting point is 2352 K, by differential thermal analysis, for the crystal whose published structure has space group Pm-3m (Guguschev et al., arXiv:1310.2117, 2013).", "The measured standard entropy is 21.83 J/(K·mol of atoms), from galvanic measurements, for the crystal whose published structure has space group Pm-3m (quoted by Guguschev et al., arXiv:1310.2117, 2013).", "The measured linear thermal expansion is 9.9 × 10⁻⁶/K, on heating from room temperature, by x-ray diffraction, on a single-crystal substrate, for the crystal whose published structure has space group Pm-3m (Sri Gyan et al., arXiv:2211.02033, 2022).", "The measured thermal conductivity of the lattice is 11 W/(m K), at 300 K, by a one-heater, two-thermometer technique, on a single crystal, for the crystal whose published structure has space group Pm-3m (Martelli et al., arXiv:1802.05868, 2018).", "The measured highest infrared-active phonon that isn't an LO mode is 546 cm⁻¹, at room temperature, by infrared reflectivity, on a bulk crystal, for the crystal whose published structure has space group Pm-3m (Xu et al., Nature Communications, 2024).", "The measured static permittivity is 316.3, at room temperature, by microwave cavity resonance, on a single crystal, for the crystal whose published structure has space group Pm-3m (Zhao et al., arXiv:2008.07088, 2020).", "The measured electronic permittivity is 5.1, for light of 0.9 eV, at 300 K, by ellipsometry, on a single crystal, for the crystal whose published structure has space group Pm-3m (Rössle et al., arXiv:1309.1245, 2013).", "The measured refractive index is 2.264, for light of 2,000 nm, by minimum deviation in a prism, on a single crystal, for the crystal whose published structure has space group Pm-3m (Bond, Journal of Applied Physics, 1965).", "The measured electron mobility is about 7 cm²/(V s), at 300 K, by the Hall effect, on La-doped films, for the crystal whose published structure has space group Pm-3m (Cain et al., Applied Physics Letters, 2013).", "The measured isotropic chemical shift of its O atoms is 465 ppm, relative to liquid water, by NMR, on a powder, for the crystal whose published structure has space group Pm-3m (quoted by Pechkis et al., arXiv:0908.1779, 2009).", "The measured isotropic chemical shift of its Sr atoms is 63.4 ppm, relative to aqueous SrCl₂, by strontium-87 NMR, for the crystal whose published structure has space group Pm-3m (Faucher, thesis, 2016).", "The measured isotropic chemical shift of its Ti atoms is −843 ppm, relative to liquid TiCl₄, by NMR, for the crystal whose published structure has space group Pm-3m (quoted by Li et al., arXiv:2307.15312, 2023).", "The measured heat of fusion is 25 ± 5 kJ per mole of atoms, at 2,352 K, by differential thermal analysis, on a single crystal, for the crystal whose published structure has space group Pm-3m (Guguschev et al., arXiv:1310.2117, 2013).", "The measured binding energy of the core level of its Sr atoms is 130.54 eV, for the 3d5/2 line, counted from the valence band's top, by x-ray photoemission, on a Nb-doped single crystal, for the crystal whose published structure has space group Pm-3m (Chambers et al., arXiv:1006.1378, 2010).", "The measured binding energy of the core level of its Ti atoms is 455.95 eV, for the 2p3/2 line, counted from the valence band's top, by x-ray photoemission, on a Nb-doped single crystal, for the crystal whose published structure has space group Pm-3m (Chambers et al., arXiv:1006.1378, 2010).", "The measured activation energy for migration of its O atoms is 0.6 eV, for the hopping of isolated oxygen vacancies, from anelastic relaxation spectra, for the crystal whose published structure has space group Pm-3m (quoted by Cordero et al., arXiv:2410.08767, 2024).", "A measured enthalpy of formation is usually for about 298 K, and from the elements in their standard states. It includes zero-point motion and the heat that the compound and its elements take up from 0 K, which a calculated formation energy leaves out.", "A measured gap includes the effects of vibrations and of spin–orbit coupling, which usually narrow it, and an optical one is lower again by the exciton's binding. Where the gap is indirect, a value that isn't said to be direct or indirect may be the lowest direct gap.", "Measured: band gap 3.25 eV (perovskite, single crystal, 8 K, time-gated photoluminescence).", "Measured: band gap 3.2 eV (single crystal, 4.2 K, spectroscopic ellipsometry).", "Measured: band gap 3.26 eV (perovskite, single crystal, 3 K, optical absorption).", "Measured on SrTiO3 (isometric, Pm-3m): density 5.13 g/cm³ (single crystal).", "Measured on SrTiO3 (Pm-3m): density 5.123 g/cm³ (298 K).", "Measured on SrTiO3 (perovskite, Pm-3m): density 5.12 g/cm³ (from unit-cell volume).", "Measured on SrTiO3 (Pm-3m): formation enthalpy -398.9 kcal/mol.", "Measured on SrTiO3 (Pm-3m): formation enthalpy -1680.7 kJ/mol (298 K).", "Measured on SrTiO3 (Pm-3m): formation enthalpy -1672.4 kJ/mol, or -3.4666 eV/atom (298 K).", "Measured: volume 11.84 Å³/atom (diffraction)."], "notes_on_the_results": {"notes": ["A learned potential took the relaxation's first steps, and DFT finished it. Its relaxation looked for no distortion of lower symmetry, except any that an order of spins or orbitals brings. A separate calculation of its harmonic phonons, in the same method, gave an imaginary mode. That may mean that the crystal would distort at 0 K. These values are for the structure as given.", "Through its 12 O, Sr shares faces with 6 Sr and 8 Ti, and corners with 12 Sr. Through its 6 O, Ti shares faces with 8 Sr, and corners with 6 Ti (Ti–O–Ti 172 to 180°).", "Another structure of this formula, a measured one (COD 7212245) in space group Pm-3m, is level with the crystal, and has nearly the same volume.", "The relaxed crystal is itself among the listed phases, one from the Materials Project, and the Materials Project or the COD lists a sample in its space group.", "No moments survive from a start with parallel spins.", "The band gap is direct, at Γ."]}, "run_times": {"relaxation_and_ground_state": ["The learned potential PET-MAD, first guess at the structure, which DFT may not use (10 atoms): 12 s on 4 vCPUs (Intel Xeon).", "r²SCAN single point (10 atoms, 75 k-points, spin-polarised): 4 s on 4 vCPUs (AMD EPYC).", "r²SCAN relaxation, 2 runs (10 atoms): 5 s (7×7×7 k-mesh, 2 steps) and 7 s (75 k-points, 8 steps) on 4 vCPUs (AMD EPYC).", "r²SCAN single point with band energies, 3 runs (10 atoms, 75 k-points): from 3 s (bands at 11 k-points) to 5 s (bands at 61 k-points) on 4 vCPUs (AMD EPYC), summing to 12 s.", "Together these used 2.7 vCPU-minutes."]}}